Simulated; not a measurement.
{"formula": "KTl2CuCl5", "space_group": "Ibam", "property": "magnetic ground state among collinear orders", "method": {"name": "r²SCAN+rVV10", "program": "dft", "known_error": "On insulators without a U in our tests, it told rightly whether a magnet has a net moment or is an antiferromagnet in 124 of 135, missed measured ordered moments by 0.4 μB on average, and gave an order to 9 of 22 that really have none. Its competing phases and elements may have used any of our builds. Put on one zero, their energies agreed within 0.13 meV per atom in nine of ten, but about one magnetic run in fifty ended in another state."}, "notes": ["The moments are spins alone, and a site's is that within a sphere whose radius is about 0.4 of its atom's shortest bond.", "A label such as Cl2 counts that element's sites, in the structure's order.", "The values with spin–orbit coupling rest on a further run, with no atom moved and the spins started along c. All the others leave it out.", "r²SCAN binds monovalent Cu in halides too weakly against divalent Cu and the metal, by 0.3 to 0.5 eV for each Cu atom in our tests against measurement. So it makes the real CuCl, CuBr and CuI unstable, and halides with less Cu too stable.", "Without a U, the gap in r²SCAN+rVV10 of a compound with moments on an open d shell can be several times too narrow."], "caution": "Some of these results are doubtful; see the notes after them.", "values": {"magnetic_order": "antiferromagnetic", "kind_of_order_is_decided_in_this_method": true, "net_moment_μB_per_formula_unit": 0.0, "site_moments_μB": {"Cu": [0.53, -0.53], "Cl2": [0.06, -0.06]}, "with_spin_orbit": {"sizes_of_spin_moments_μB": {"Cu": 0.52}}, "without_it_on_the_same_k_points": {"sizes_of_spin_moments_μB": {"Cu": 0.53}}, "list_of_orders_from_another_structure_or_filling": [{"order": "parallel spins", "energy_meV_per_magnetic_atom": 0}, {"order": "spins opposed in half of the Cu–Cu pairs at 5.72 Å and none at 7.16 Å", "energy_meV_per_magnetic_atom": 3.4}, {"order": "spins opposed in all of the Cu–Cu pairs at 5.72 Å and none at 7.16 Å (0.4 μB on Cu)", "energy_meV_per_magnetic_atom": 11.0}, {"order": "spins opposed in half of the Cu–Cu pairs at 5.72 Å and half at 7.16 Å", "energy_meV_per_magnetic_atom": 16.2}, {"order": "the ground state's order (spins opposed in all of the Cu–Cu pairs at 5.72 Å and all at 7.16 Å)", "energy_meV_per_magnetic_atom": 46}]}, "structure": {"cell": {"a": 7.973, "b": 8.267, "c": 14.566}, "sites": [["K", "4a", 0, 0, 0.25], ["Tl", "8j", 0.158, 0.3387, 0], ["Cu", "4b", 0.5, 0, 0.25], ["Cl", "4c", 0, 0, 0], ["Cl", "16k", 0.1339, 0.3329, 0.3467]], "relaxed_in": "r²SCAN+rVV10", "starting_structure": "a calculated one from the Alexandria database"}, "ground_state": {"method": "r²SCAN+rVV10", "program": "dft", "energy_above_hull_meV_per_atom": 27}, "notes_on_the_results": {"notes": ["By their coarse meshes of k-points, the list's energies can be several meV off.", "The runs in the list of orders had another structure, spin state or filling of the orbitals than the ground state, so their energies don't measure the coupling of its spins.", "The crystal's relaxation began in space group I4/mcm with 18 atoms in the primitive cell, and didn't keep that symmetry.", "Spins are opposed in all of the Cu–Cu pairs at 5.74 Å and in all at 7.28 Å. The spins form alternating (011) layers, 3.6 Å apart. In the usual tetragonal axes of the undistorted crystal, they are (101) layers.", "This is the lowest state found from 11 collinear starts. The list's distances and energies, per Cu, are from rougher runs with fewer k-points, on the structure to which parallel spins first relaxed. With the two compared states relaxed and with the full k-points, this state lies 9.9 meV per Cu below parallel spins. The list leaves out further states, from +18.7 up.", "This order ends lower than in the list, after a relaxation that strains the crystal by up to 2.2% and shifts atoms by up to 0.20 Å.", "Parallel spins gain 68 meV per Cu on leaving the crystal's symmetry, under which the electrons share a degenerate level's orbitals equally. That comes from filling some of those orbitals rather than others, together with the distortion, and mostly from the filling if the atoms hardly move. The comparison of the orders allows for it."]}}